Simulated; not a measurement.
{"formula": "C11H16O2", "space_group": "P2_1", "property": "refractive index and optical absorption", "method": {"name": "r²SCAN+rVV10 by independent particles, moved to HSE06's gap, without excitons, local fields, phonons or spin–orbit coupling", "program": "dft", "known_error": "In our tests on three crystals of molecules or rare-gas atoms the refractive index was 6 to 9% too high, partly because their relaxed cells are denser than the measured ones."}, "notes": ["The onsets rest on HSE06's gap, which is too narrow in such crystals, and leave out excitons, which lower a real edge and so take back much of that error, or reverse it. In our two tests, that gap lay 0.3 and 0.4 eV above the measured edge of absorption.", "Coordinates of k are in the reciprocal axes of the conventional cell.", "The remaining notes are on the crystal's structure and ground state.", "In a crystal of molecules, the gap in r²SCAN+rVV10 was typically 35 to 45% narrower than by G₀W₀ in our tests."], "values": {"refractive_index_at_long_wavelengths": 1.64, "electronic_permittivity": 2.69, "refractive_index_at_589_nm": 1.66, "refractive_index_at_589_nm_by_polarisation": {"along b": 1.65, "at 18° from c": 1.65, "at 17° from a": 1.68}, "birefringence_at_long_wavelengths": 0.037, "birefringence_at_589_nm": 0.036, "abbe_number": 47, "onset_of_direct_absorption_at_1_per_μm_eV": 4.85, "onset_above_band_gap_eV": 0.05, "onset_of_direct_absorption_at_10_per_μm_eV": 5.76, "direct_absorption_at_589_nm_per_μm": 0, "efficiency_of_an_ideal_solar_cell_0.5_μm_thick_by_direct_absorption_percent": 0.0}, "structure": {"cell": {"a": 5.294, "b": 7.099, "c": 12.258, "beta": 91.19}, "sites": [["C", "2a", 0.0282, 0, 0.1108], ["C", "2a", 0.071, 0.2342, 0.4202], ["C", "2a", 0.1297, 0.0374, 0.3731], ["C", "2a", 0.194, 0.1433, 0.1733], ["C", "2a", 0.2768, 0.549, 0.2753], ["C", "2a", 0.2964, 0.0446, 0.2748], ["C", "2a", 0.3095, 0.3426, 0.4403], ["C", "2a", 0.4031, 0.4767, 0.3759], ["C", "2a", 0.401, 0.2177, 0.1], ["C", "2a", 0.4416, 0.555, 0.1765], ["C", "2a", 0.4267, 0.8683, 0.8499], ["H", "2a", 0.0255, 0.7109, 0.503], ["H", "2a", 0.0493, 0.4687, 0.6493], ["H", "2a", 0.0456, 0.566, 0.9639], ["H", "2a", 0.0577, 0.8106, 0.6343], ["H", "2a", 0.0709, 0.2582, 0.1984], ["H", "2a", 0.1301, 0.4512, 0.8413], ["H", "2a", 0.1411, 0.8781, 0.0878], ["H", "2a", 0.227, 0.951, 0.4343], ["H", "2a", 0.2754, 0.8993, 0.9066], ["H", "2a", 0.3271, 0.6043, 0.1071], ["H", "2a", 0.3103, 0.2732, 0.0254], ["H", "2a", 0.3342, 0.8132, 0.776], ["H", "2a", 0.4267, 0.2951, 0.5089], ["H", "2a", 0.4122, 0.1607, 0.8059], ["H", "2a", 0.4046, 0.0268, 0.61], ["H", "2a", 0.4839, 0.5977, 0.9248], ["O", "2a", 0.0561, 0.6005, 0.2729], ["O", "2a", 0.5028, 0.9684, 0.2761]], "relaxed_in": "r²SCAN+rVV10", "starting_structure": "a measured one from the Crystallography Open Database"}, "ground_state": {"method": "r²SCAN+rVV10", "program": "dft", "energy_above_hull_meV_per_atom": 150, "magnetic_order": "none"}, "notes_on_the_results": {"notes": ["Every transition is moved up by 1.30 eV, which makes the least direct gap 4.85 eV, as in HSE06. The band gap in HSE06 is 4.81 eV, and without phonons nothing is absorbed between the two.", "The transition across r²SCAN+rVV10's least direct gap, at a point near k = (0.46, 0.37, −0.06), is weak: its Kane energy 2|p|²/m is 0.04 eV, as a mean over polarisations. Several states lie at each end, and the Kane energy is summed over those at one end. The first transition at that point whose mean Kane energy is 1 eV or more lies 0.95 eV higher.", "The polarisations' onsets lie close together: their spread, from where one reaches 1 per μm to where all do, is 0.02 eV.", "Up to 12 eV, the mean ε₂, smoothed by 0.1 eV, has 6 peaks, of which the lowest in energy and the most prominent are 0.30 at 5.0 eV, 2.1 at 5.9 eV, 1.7 at 7.9 eV and 1.9 at 8.6 eV.", "The remaining notes are on the crystal's structure and ground state.", "Its volume ends 6% smaller than in the measured structure from which it began. The calculation leaves out thermal and zero-point expansion."]}, "run_times": {"this_property": ["HSE06 single point with band energies (58 atoms, 18 k-points, bands at 8 k-points): 56 s on 16 vCPUs (Intel Xeon).", "r²SCAN+rVV10 single point with independent-particle optics (58 atoms, 40 k-points, 20-point k-mesh for the optics, 196 bands, k·p interpolation between the k-points): 33 s on 16 vCPUs (Intel Xeon).", "r²SCAN+rVV10 single point with independent-particle optics (58 atoms, 40 k-points, 1 k-point for the optics, 82 empty bands): 22 s on 16 vCPUs (AMD EPYC).", "Together these used 30 vCPU-minutes."]}}